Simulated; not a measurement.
{"formula": "Nb3B3C", "space_group": "Cmcm", "property": "dilute substitutional solute", "of": {"solute": "Cu"}, "method": {"name": "r²SCAN supercell, relaxed in a fixed cell and corrected for its strain", "program": "dft", "known_error": "In pure non-magnetic metals, plain r²SCAN missed 22 measured heats of solution by 0.13 eV on average and up to 0.5, 32 changes of volume by 0.6 Å³ and up to 3.8, with transition metals' the worst, and 18 bindings with a vacancy by 0.07 eV and up to 0.2, and all three heats at saturation were 0.3 to 0.7 eV too high; no compound was checked."}, "notes": ["One atom of Cu took the place of one of B or Nb or C in a supercell of 126 atoms that repeats every 9.4 Å, and the atoms were relaxed in the fixed cell. Each of seven unlike sites was calculated.", "An element's sites are numbered in the order in which the structure lists them."], "values": {"replaces": "B", "site": ["B", "4c", 0, 0.4845, 0.25], "heat_of_solution_from_its_element_eV": 1.45, "chemical_potential_of_the_replaced_atom_for_that_heat_from_its_element_eV": -0.56, "heat_of_solution_at_saturation_eV": 1.45, "change_of_volume_Å3_per_solute_atom": 8.2}, "structure": {"cell": {"a": 3.265, "b": 28.697, "c": 3.131}, "sites": [["Nb", "4c", 0, 0.0468, 0.25], ["Nb", "4c", 0, 0.7126, 0.25], ["Nb", "4c", 0, 0.862, 0.25], ["B", "4c", 0, 0.421, 0.25], ["B", "4c", 0, 0.4845, 0.25], ["B", "4c", 0, 0.6124, 0.25], ["C", "4c", 0, 0.7877, 0.25]], "relaxed_in": "r²SCAN", "starting_structure": "a measured one from the Crystallography Open Database"}, "ground_state": {"method": "r²SCAN", "program": "dft", "energy_above_hull_meV_per_atom": 2, "magnetic_order": "none"}, "notes_on_the_results": {"notes": ["Its heat of solution on B2 is 1.45 eV, counted from fcc Cu (space group Fm-3m). That is for the growth of the host that favours the solute most, with a chemical potential, counted from the element at 0 K, of −0.56 eV for B, in equilibrium with solid Nb₂B₃ from the Materials Project and solid Nb₃B₄ from the Materials Project. The heat would be 1.58 eV on B3, 1.74 eV on B1, 1.83 eV on Nb3, 2.54 eV on Nb1, 2.85 eV on Nb2 and 3.44 eV on C, in the growth that favours each. So those differences needn't be site preferences. The Cu prefers the site of B2 to that of Nb3 by 0.55 eV where the host is grown poorest in B or C, and the site of B2 to that of Nb3 by 0.25 eV where it is poorest in Nb. None of the compounds of Cu that were calculated would form first in that growth, so the heat at saturation is the same. The higher the heat at saturation, the less dissolves.", "With the Cu on B2, relaxing moves the nearest atoms: 3 B by 0.13 Å outwards. The Cu stays on the site, and as nearest neighbours has 3 B at 1.94 Å. By the cell's stress and the host's bulk modulus, each atom of Cu would swell the crystal by 8.2 Å³, or 79% of a mean atom's volume. For the fixed cell's strain, 0.03 eV has been taken off its energy there. For a large misfit, larger cells changed the heats by up to 0.2 eV in our three tests, and may change them by more. The Cu has next to no moment.", "On B3 the Cu would change the volume by +7.7 Å³, and has 2 B at 2.00 Å. On B1 it would change the volume by +8.2 Å³, and has 3 B at 1.92 to 1.99 Å. On Nb3 it would change the volume by −2.4 Å³, and has 1 C at 2.10 Å and 6 B at 2.32 to 2.39 Å. On Nb1 it would change the volume by −0.5 Å³, and has 12 B at 2.24 to 2.66 Å. On C it would change the volume by +8.8 Å³, and has 6 Nb at 2.33 to 2.42 Å.", "No site between the atoms was calculated. Each cell was relaxed again after the Cu had been pushed 0.3 Å off its place, so that no symmetry could hold it. That gained no more than 0.02 eV. A lower form may still have been missed. Zero-point motion and the entropy of vibrations are left out."]}, "run_times": {"this_property": ["Choice of a supercell, 2 runs: 1 to 2 s each on 16 vCPUs (Intel Xeon).", "r²SCAN single point, 17 runs: from 36 s (14 atoms, 1,080 k-points) to 3.5 min (126 atoms, 120 k-points) on 16 vCPUs (AMD EPYC), summing to 37 min.", "r²SCAN relaxation in a fixed cell, 21 runs (126 atoms, 15 k-points): from 62 s (4 steps) to 3.9 min (11 steps) on 16 vCPUs (AMD EPYC), summing to 35 min.", "Together these used 19 vCPU-hours.", "Its runs, timed or not, include those on the perfect crystal, but not any shared ones behind its elements' energies and its competing phases."]}}